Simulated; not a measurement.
{"formula": "Sc6IrSb2", "space_group": "P-62m", "property": "surface energy and work function", "of": {"face": "(1 0 -1 0)", "termination": "Sc, with Sb at 0.40 Å beneath it as cut"}, "method": {"name": "r²SCAN on a slab", "program": "dft", "known_error": "In our r²SCAN tests on four faces of Fe and Ni, work functions were 0.25 to 1.0 eV too low, and Fe's mean surface energy matched measurement; other magnets' are untested."}, "notes": ["The slab was started in the crystal's magnetic order, and no other was tried at the face.", "The surface stress is rough: in our test on one face of a metal, it went from 0.8 to 1.9 N/m with the mesh and the thickness.", "The moments are sizes, for each element's outermost atoms, however deep those lie. Each is within a sphere whose radius is about 0.4 of its atom's shortest bond, so a change in that bond at the face changes the value by that alone.", "The cut breaks 19.8 Sc–Sb (2.99 to 3.08 Å) and 13.2 Sc–Sc (3.45 Å) bonds per nm², for the two new faces together.", "The slab is bare and stoichiometric. A learned potential (PET-OMat) chose its cut and starting positions, from which r²SCAN relaxed it. A reconstruction may have been missed, and no other thickness was tried.", "The values leave out spin–orbit coupling."], "caution": "The crystal's structure or ground state is in some doubt; see the notes after the results.", "values": {"surface_energy_J_per_m2": 0.99, "work_function_eV": 3.28, "tensile_surface_stress_averaged_over_directions_N_per_m": -0.2, "outer_atoms_move_out_from_slab_middle_A": {"Sc": -0.21}, "moment_within_spheres_of_topmost_atoms_μB": {"Sc": 0.19}, "their_moment_within_spheres_in_the_crystal_μB": {"Sc": 0.34}}, "structure": {"cell": {"a": 7.682, "c": 3.946}, "sites": [["Sc", "3f", 0.3928, 0, 0], ["Sc", "3g", 0.7611, 0, 0.5], ["Ir", "1a", 0, 0, 0], ["Sb", "2d", "1/3", "2/3", 0.5]], "relaxed_in": "r²SCAN", "starting_structure": "a calculated one, made by putting other elements into a structure from the Materials Project or the Crystallography Open Database and relaxing it with the learned potential PET-OMat", "slab": {"atoms": 18, "thickness_A": 13.3, "surface_cell": {"a": 3.95, "b": 7.68, "gamma": 90.0}}}, "ground_state": {"method": "r²SCAN", "program": "dft", "energy_above_hull_meV_per_atom": 5, "magnetic_order": "ferromagnetic", "kind_of_order_is_decided_in_this_method": false}, "notes_on_the_results": {"notes": ["The remaining notes are on the crystal's structure and ground state.", "The magnetic order is undecided, since the lowest states are too close to rank with confidence. DFT often gives a metal weak moments that the real one lacks, so this one's may not be real."]}, "run_times": {"this_property": ["The learned potential PET-OMat, first guess at the structure, which DFT may not use (9 atoms): 10 s on 4 vCPUs (AMD EPYC).", "The learned potential PET-OMat, screening and relaxations of candidate slabs, 3 runs (at most 96 atoms): from 31 s (1 face) to 4.3 min (10 faces) on 16 vCPUs (AMD EPYC), summing to 5.9 min.", "r²SCAN relaxation in a fixed cell, 4 runs (spin-polarised, cell with vacuum): from 1.8 min (18 atoms, 50 k-points, 6 steps) to 8.9 min (27 atoms, 25 k-points, 7 steps) on 16 vCPUs (Intel Xeon), summing to 23 min.", "r²SCAN single point, 6 runs (spin-polarised): from 53 s (9 atoms, 1,088 k-points) to 5.0 min (27 atoms, 64 k-points, cell with vacuum) on 16 vCPUs (Intel Xeon), summing to 17 min.", "Together these used 12 vCPU-hours.", "These runs were for 3 cuts of its faces together."]}}